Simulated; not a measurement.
{"formula": "Ba2VH6", "space_group": "Fm-3m", "property": "effective masses", "method": {"name": "r²SCAN without spin–orbit coupling or phonons, as the bare bands' conductivity masses, averaged over each edge's carriers at 300 K", "program": "The DFT code and BoltzTraP2 26.3.1", "known_error": "We have no test on magnets or on bands as narrow as its holes', whose masses depend strongly on the functional, and whose real carriers often hop as small polarons."}, "notes": ["The distance to the next band is the least at one k-point, among the states within 0.1 eV of the edge.", "The masses are averaged over magnetic domains.", "Spin–orbit coupling splits a degenerate valence top, and in our tests on nine cubic crystals made the holes' density-of-states mass 1.8 times lighter.", "The moments are held in their order, which a real crystal may have lost at 300 K. Another order, even of nearly the same energy, can halve or double a heavy mass.", "The remaining notes are on the crystal's structure and ground state.", "r²SCAN can choose the wrong magnetic order, or give one to a crystal that really has none."], "caution": "The crystal's structure or ground state is in some doubt; see the notes after the results.", "values": {"electron_mass_mₑ": 0.92, "electron_density_of_states_mass_mₑ": 1.6, "effective_density_of_conduction_states_at_300_K_per_cm3": 5.1e+19, "distance_to_the_next_conduction_band_of_its_spin_eV": 0.0, "hole_mass_mₑ": 10, "hole_density_of_states_mass_mₑ": 12, "effective_density_of_valence_states_at_300_K_per_cm3": 1.1e+21, "distance_to_the_next_valence_band_of_its_spin_eV": 0.0}, "structure": {"cell": {"a": 8.101}, "sites": [["Ba", "8c", 0.25, 0.25, 0.25], ["V", "4a", 0, 0, 0], ["H", "24e", 0.2277, 0, 0]], "relaxed_in": "r²SCAN", "starting_structure": "a calculated one, made by putting other elements into a structure from the Materials Project or the Crystallography Open Database and relaxing it with the learned potential PET-OMat"}, "ground_state": {"method": "r²SCAN", "program": "dft", "energy_above_hull_meV_per_atom": 0, "magnetic_order": "antiferromagnetic"}, "notes_on_the_results": {"notes": ["Two bands of one spin meet at the conduction bottom, to within 5 meV.", "Two bands of one spin meet at the valence top, to within 5 meV.", "The magnetic cell is twice as large as the crystal's primitive cell. That folds the bands, so the next band can be the same one, brought from another wavevector.", "The remaining notes are on the crystal's structure and ground state.", "Without a U, the gap in r²SCAN of a compound with moments on an open d shell can be several times too narrow."]}, "run_times": {"this_property": ["r²SCAN single point with band energies, 5 runs (18 atoms, 216 k-points, spin-polarised): from 14 s (bands at 158 k-points) to 61 s (bands at 320 k-points) on 16 vCPUs, summing to 2.5 min.", "BoltzTraP2, band interpolation and Boltzmann transport (18 atoms, 14 bands, 338 irreducible k-points): 14 s on 4 vCPUs (Intel Xeon).", "Together these used 40 vCPU-minutes."]}}